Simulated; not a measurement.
{"formula": "Tl3NdDy2Te6", "space_group": "C2/m", "property": "Bader charges", "method": {"name": "r²SCAN+rVV10, with Bader's analysis of the density", "program": "our DFT code", "known_error": "In our tests on ten compounds of lanthanides with 4f in the core, our DFT code's charge on the lanthanide was 0.03 to 0.08 e higher than VASP's, and no other element's differed by more."}, "notes": ["A Bader charge is not an oxidation state: in a salt it's usually smaller, and in an alloy it also counts how the atoms share the space.", "Our own script averages the atoms' charges, and gives any maximum of the density on a bond between two like atoms of a non-metal or metalloid to those atoms.", "The values leave out spin–orbit coupling.", "The remaining notes are on the crystal's structure and ground state.", "Nd and Dy are calculated as trivalent, with their 4f electrons held in the core, so those moments and levels are left out. Their PAW files are pslibrary's, regenerated with an added f projector that was set by agreement with VASP.", "Without spin–orbit coupling, a narrow gap in r²SCAN+rVV10 of a compound of Sb, Te, Hg or Tl can be too wide as well as too narrow.", "With spin–orbit coupling a gap in r²SCAN+rVV10 is usually too narrow, so it needn't be nearer the real one than the gap without.", "The ground state's values with spin–orbit coupling are our DFT code's without it, plus the changes that VASP finds in r²SCAN, since our DFT code can't add it with our PAW files that hold 4f electrons in the core."], "caution": "The crystal's structure or ground state is in some doubt; see the notes after the results.", "structure": {"cell": {"a": 7.697, "b": 13.329, "c": 8.481, "beta": 107.6}, "sites": [["Tl", "2a", 0, 0, 0], ["Tl", "4g", 0, 0.3363, 0], ["Nd", "2d", 0, 0.5, 0.5], ["Dy", "4h", 0, 0.1671, 0.5], ["Te", "4i", 0.2305, 0, 0.7161], ["Te", "8j", 0.2437, 0.3293, 0.7188]], "relaxed_in": "r²SCAN+rVV10", "starting_structure": "a calculated one from the Alexandria database"}, "values": {"mean_charges_e": {"Tl": 0.5, "Nd": 1.75, "Dy": 1.77, "Te": -1.13}, "mean_basin_volumes_Å3": {"Tl": 31.9, "Nd": 21.4, "Dy": 18.1, "Te": 43.6}}, "ground_state": {"method": "r²SCAN+rVV10", "program": "our DFT code", "energy_above_hull_meV_per_atom": 2, "magnetic_order_without_4f_moments": "none"}, "notes_on_the_results": {"notes": ["The remaining notes are on the crystal's structure and ground state.", "The ground state's band edges weren't searched for again with spin–orbit coupling, so its gap with that may be too wide."]}, "run_times": {"this_property": ["Our DFT code, r²SCAN+rVV10 single point with Bader charges (12 atoms, 100 k-points): 17 s on 16 vCPUs (Intel Xeon)."]}}